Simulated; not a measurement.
{"formula": "Sr2BiFeO6", "space_group": "Fm-3m", "property": "magnetocrystalline anisotropy and orbital moments", "method": {"name": "r²SCAN with spin–orbit coupling, in the projected form, by second variation", "program": "dft", "known_error": "On insulators with first-row d³ or high-spin d⁵ ions in our tests, it missed the measured anisotropy by up to 0.35 meV per magnetic atom. On eight of those in the DFT code, second variation missed by up to 0.13 meV, which was half of that crystal's measured value, and gave the wrong sign for one with a tiny anisotropy. r²SCAN has no unique form for spins that can tilt. On 60 random magnets with small cells, in the DFT code but with older PAW data and coarser k-meshes, the spin–orbit part in its multicollinear form, which we trust less, differed from the projected form's by a median of 21%, and had the other sign for 6. In the projected form, second variation came within 10% of self-consistent runs for 56 of the 58 of those that had both."}, "notes": ["These values belong to the calculated collinear order, which may well not be the real one, and another order would have others.", "With so heavy an element, second variation can be a third off a self-consistent result.", "None of the insulators with first-row d³ or high-spin d⁵ ions that we set against measurement had a measured anisotropy over 0.3 meV per magnetic atom. Where the calculated one was larger, PBE and r²SCAN have differed by as much as a factor of two or three.", "The anisotropy is for 0 K, and includes the dipolar energy. We haven't tested the orbital moments against measurements.", "The remaining notes are on the crystal's structure and ground state.", "In our tests on oxides, the gap in r²SCAN with a U missed measured ones by 0.5 eV on average, and was about as often too wide as too narrow.", "r²SCAN+U can choose the wrong magnetic order, or give one to a crystal that really has none."], "caution": "The crystal's structure or ground state is in some doubt; see the notes after the results.", "structure": {"cell": {"a": 8.11}, "sites": [["Sr", "8c", 0.25, 0.25, 0.25], ["Bi", "4a", 0, 0, 0], ["Fe", "4b", 0.5, 0.5, 0.5], ["O", "24e", 0.2556, 0, 0]], "relaxed_in": "r²SCAN+U (U = 2.5 eV on Fe)", "starting_structure": "a calculated one from the Materials Project"}, "values": {"anisotropy_constant_MJ_per_m3": -1.22, "anisotropy_energy_meV_per_magnetic_atom": -1.0, "easy_plane_at_right_angles_to": "c", "direction_is_clear_of_the_known_error": true, "orbital_moments_μB": {"spins along c": {"Fe": 0.014}, "spins along a": {"Fe": 0.014}}}, "ground_state": {"method": "r²SCAN+U", "program": "dft", "energy_above_hull_meV_per_atom": 32, "magnetic_order": "antiferromagnetic"}, "notes_on_the_results": {"notes": ["In the calculated order, spins are opposed in 2/3 of the Fe–Fe pairs at 5.73 Å and in none at 8.11 Å. The real crystal's pattern can be another.", "Spin–orbit coupling is added to the collinear state by second variation. In r²SCAN the spin moments within atomic spheres are Fe ±3.77; O ±0.07 and ±0.02 μB. This calculation leaves out the U, so its moments and gap differ from the ground state's. Without spin–orbit coupling, and on a rough k-mesh, the gap is about 0.3 eV.", "The spins lie in the plane at right angles to c. Along c they cost 1.01 meV per magnetic atom more, so K = −1.22 MJ/m³. The order has less symmetry than the crystal, and this is for the domain whose spins are reversed by the shortest step along [011] and kept by that along [110].", "In meV per magnetic atom, the energy along a less that along c is made of −0.98 from spin–orbit coupling in second variation and −0.04 from the dipolar fields between the atoms (without a sample's shape). Half the change in each element's spin–orbit energy is Sr +0.00, Bi −0.84, Fe −0.16, O +0.00. That splits what two elements cause together equally between them, and would add up to the first part if second order were exact.", "Orbital moments are means over a site's atoms, projected on orthogonalised (Löwdin) atomic orbitals, in second variation, and positive where parallel to the atom's spin.", "The dipolar part is summed over the spin density of the run without spin–orbit coupling. It leaves out each atom's field on itself, taking an atom to be all the points that lie nearest to it.", "In its projected form, r²SCAN sees the spin density only along the direction that is being tested, so a tilt of the spins away from that direction has no exchange field.", "The finest k-mesh has 512 points, with a smearing of 0.05 eV. The directions are compared by their free energies at that smearing. The PAW data and the cutoff, of 594 eV, are the defaults of the DFT code.", "The remaining notes are on the crystal's structure and ground state.", "The crystal lies 32 meV per atom above another structure of this formula, one from Alexandria in space group P2_1/c.", "In its magnetic order, a distortion strains the crystal by up to 0.2%, which is averaged out in the structure that is given."]}, "run_times": {"this_property": ["r²SCAN single point (20 atoms, 64 k-points, spin-polarised): 12 s on 4 vCPUs (AMD EPYC).", "NumPy and SciPy, dipolar sum over the spin density: 7 s on 4 vCPUs (AMD EPYC).", "r²SCAN single point with force-theorem magnetic anisotropy, continued from the converged state, 2 runs (20 atoms, 64 k-points, spin-polarised): 51 s and 2.1 min (512-point k-mesh for the non-self-consistent bands) on 4 vCPUs (AMD EPYC).", "Together these used 13 vCPU-minutes."]}}